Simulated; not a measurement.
{"formula": "Ag12Ga6Al", "space_group": "R-3", "property": "orbital make-up of the electronic states", "method": {"name": "r²SCAN, with Löwdin's projections of the states", "program": "our DFT code", "known_error": "In our tests on 61 crystals, our DFT code and VASP agreed within 0.05 eV on a centre and 1 point on a share nine times in ten, but another choice of orbitals often changes a share by 10 to 60% of itself, and typically moves a centre by 0.1 eV, or by 0.3 for an early metal's d and 0.7 for a metal's p."}, "notes": ["Our DFT code projects the states on free atoms' orbitals, made orthogonal by Löwdin's method, and our own script averages over energy, so counts and shares are approximate.", "A shell's centre is the mean energy of the middle 80% of its filled states, over all its element's atoms, and its marks are the means around their 10% and 90% points. Its count includes its share of the bonds, so a formally empty shell has one too.", "Energies are from the Fermi level, and states are counted down to −12 eV, or −17 for Ga 4s, Ga 4p and Al 3p. A shell may have gaps between its marks, so its centre is a mean and needn't be a level. Weight in a distant band can pull a mark far out, and the centre too.", "Densities of states are of both spins, and are converged to about 5%, except beside narrow peaks and in dips. Those at the Fermi level are averaged over about 0.1 eV, so beside a steep edge they take in its tail.", "The rest of the states lies in shells that aren't named, such as most elements' outer s, or in no orbital, as between the atoms. Most metals' empty p shells aren't projected on, so their neighbours' counts and shares take in part of that weight."], "structure": {"cell": {"a": 12.428, "c": 7.199}, "sites": [["Ag", "18f", 0.0133, 0.1386, 0.6686], ["Ag", "18f", 0.0716, 0.5671, 0.6639], ["Ga", "18f", 0.0319, 0.2789, 0.3405], ["Al", "3a", 0, 0, 0]], "relaxed_in": "r²SCAN", "starting_structure": "a calculated one from the Alexandria database"}, "values": {"filled_shells": {"Ag 4d": {"electrons_per_atom": 9.8, "centre_eV": -5.31, "lower_mark_eV": -6.5, "upper_mark_eV": -4.0}, "Ga 4s": {"electrons_per_atom": 1.4, "centre_eV": -6.19, "lower_mark_eV": -9.5, "upper_mark_eV": -1.1}, "Ga 4p": {"electrons_per_atom": 2.4, "centre_eV": -3.8, "lower_mark_eV": -7.8, "upper_mark_eV": -0.6}, "Al 3p": {"electrons_per_atom": 2.6, "centre_eV": -3.43, "lower_mark_eV": -6.7, "upper_mark_eV": -0.5}}, "states_at_the_fermi_level_per_eV_per_atom": 0.26, "mean_states_per_eV_per_atom_in_ranges_from_the_fermi_level": {"−1.5 to 0 eV": 0.29, "−0.3 to 0 eV": 0.28, "0 to 0.3 eV": 0.28, "0 to 1.5 eV": 0.29}, "shares_at_the_fermi_level_percent": {"Ga 4p": 43, "Ag 4d": 12, "Ga 4s": 12, "Al 3p": 11, "the rest": 22}, "states_at_the_fermi_level_per_eV_per_atom_of_its_element": {"Ag 4d": 0.052, "Ga 4s": 0.1, "Ga 4p": 0.36, "Al 3p": 0.54}}, "ground_state": {"method": "r²SCAN", "program": "our DFT code", "energy_above_hull_meV_per_atom": 53, "magnetic_order": "none"}, "notes_on_the_results": {"notes": ["Within 1.5 eV of the Fermi level the density of states, per eV and atom and averaged over about 0.1 eV, is highest (0.35) at +0.70 eV. Within 1.5 eV of the Fermi level it is lowest (0.26) at +0.05 eV."]}, "run_times": {"this_property": ["Our DFT code, r²SCAN single point with density of states (19 atoms, 6×6×6 k-mesh, 11×11×11 k-mesh for the density of states): 95 s on 16 vCPUs (Intel Xeon)."]}}